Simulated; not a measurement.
{"material": "BaZrO₃/Sr₀.₅Pb₀.₅ZrO₃ on BaZr₀.₂₅Hf₀.₇₅O₃(001)", "family": "junctions of perovskite oxides", "design": {"substrate": "BaZr0.25Hf0.75O3", "face": "001", "first": "BaZrO3", "second": "Sr0.5Pb0.5ZrO3"}, "junction": "BaZrO₃/Sr₀.₅Pb₀.₅ZrO₃ on BaZr₀.₂₅Hf₀.₇₅O₃(001)", "structure": "perovskite", "substrate": "BaZr₀.₂₅Hf₀.₇₅O₃", "face": "(001)", "method": {"program": "dft", "version": "0.2.0 for most permittivities and relaxations of superlattices", "settings": "PAW at 520 eV. Each layer is relaxed in r²SCAN as a strained bulk crystal. Its band edges are those of a dielectric-dependent hybrid, which is PBE0 with its share of exact exchange set once to the inverse of the layer's electronic permittivity in r²SCAN. r²SCAN adds the shifts from a finer k-mesh and from spin–orbit coupling. The potentials at the atoms of an r²SCAN superlattice line up the two layers, whose middles are held while the interfaces relax, and the barriers are the mean of its two interfaces'."}, "check_against_measurements": {"summary": "The barrier for holes was compared with five measured junctions (Schafranek et al., 2011; Treske et al., 2015; Baniecki et al., 2017; Kim et al., 2019; Hoffmann et al., 2026), which are too few for a verdict. Two of the five are photoemission values that their authors think 0.3 and 0.4 eV too small, and two more junctions were left out since laboratories disagree. Its mean error was 0.58 eV in a value, more than the measured values' mean size of 0.34 eV, and 0.43 eV in a change between two junctions, which beats predicting no change (0.73 eV) only through one of the five. Two barriers calculated as 1.1 eV were measured as 0.16 and 0.30 eV, and one calculated as −0.54 eV as 0.15 eV. HSE06, which hadn't been chosen beforehand, did better on the same five, with 0.37 eV in a value and 0.16 eV in a change. The barrier for electrons did worse than predicting no change, with a mean error of 1.2 eV on six junctions, whose values were derived from valence offsets and gaps, or from tunnelling fits that their authors call underestimates (Kim et al., 2017 and 2019; Cho et al., 2021). Alloys and the gaps are unchecked.", "properties": {"barrier for holes": {"bar": "missed, with too few cases, an error in a change of 0.43 eV, against a bar of 0.35 and 0.73 for predicting no change, and an error in a value of 0.58 eV, against a bar of 0.17", "least_change_taken_as_resolved": "0.75 eV"}}, "failed": {"barrier for electrons": "an error in a change of 0.83 eV, against a bar of 0.13 and 0.27 for predicting no change"}}, "warnings": "An alloy is one small ordered cell, the interfaces are undoped, and the atoms don't vibrate. Whether a layer could be grown, or would relax its strain, separate or take another structure, is untested. Each bulk layer keeps a centre of inversion, so a ferroelectric is calculated unpolarised. The superlattice's free planes can polarise. In five junctions with a titanate, barring their moves in the plane changed the r²SCAN line-up by up to 0.05 eV. Relaxed in the DFT code's r²SCAN, eleven alloys' lattice constants lay from 0.1% below to 0.8% above the interpolated ones, so an alloy's strains can be out by that much. Two B cations in equal amounts are in rock-salt order, whose gap may be far from a random alloy's. The layers share an AO plane at one interface and a BO₂ plane at the other, and the barriers are the mean of the two. Those planes leave no charge even where the cations' valences differ, so any electron gas is left out.", "definitions": "The barrier for electrons is the second layer's conduction edge less the first's, and that for holes is the first's valence edge less the second's. Of the four methods, the last is the result, and the only one that the check against measurements speaks of. The substrate only sets the lattice in the plane. Strain is positive under tension, against a lattice that in an alloy is interpolated linearly between calculated ones.", "barriers_from_the_first_layer_into_the_second_eV": {"r²SCAN": {"electrons": 0.343, "holes": -0.613}, "HSE06": {"electrons": 0.414, "holes": -0.877}, "dielectric-dependent hybrid": {"electrons": 0.332, "holes": -0.974}, "that hybrid with spin–orbit coupling": {"electrons": 0.241, "holes": -0.974}}, "calculated_alignment": "staggered (type II)", "layers": [{"material": "BaZrO₃", "is_an_ordered_model_of_an_alloy": false, "strains_along_the_cell_vectors_in_the_plane_percent": [-0.5, -0.5], "principal_strains_in_the_plane_percent": [-0.5, -0.5], "strain_along_the_growth_percent": 0.32, "mean_bonds_A": {"Zr–O": 2.1}, "mean_B_O_B_angles_degrees": {"in the plane": 173.4, "across the plane": 179.9}, "electronic_permittivity_r2scan": 4.49, "share_of_exact_exchange": 0.223, "orbitals_of_the_edges_r2scan": {"valence": {"O 2p": 0.998}, "conduction": {"Zr 4d": 0.997}}, "gap_eV": {"r²SCAN": 3.774, "HSE06": 4.736, "dielectric-dependent hybrid": 5.239, "that hybrid with spin–orbit coupling": 5.208}, "structure_before_relaxing_A": {"symbols": ["O", "O", "O", "O", "O", "O", "O", "O", "O", "O", "O", "O", "Zr", "Zr", "Zr", "Zr", "Ba", "Ba", "Ba", "Ba"], "cell": [[5.917, 0.0, 0.0], [0.0, 5.917, 0.0], [0.0, 0.0, 8.435558]], "positions": [[1.331325, 1.627175, -0.210897], [4.289825, 1.331325, 0.210897], [1.627175, 4.585675, -0.210897], [4.585675, 4.289825, 0.210897], [0.295838, 0.0, 2.10889], [2.662662, 2.9585, 2.10889], [1.627175, 1.331325, 4.428676], [4.585675, 1.627175, 4.006882], [1.331325, 4.289825, 4.428676], [4.289825, 4.585675, 4.006882], [-0.295838, 0.0, 6.326669], [3.254338, 2.9585, 6.326669], [0.0, 0.0, 0.0], [2.9585, 2.9585, 0.0], [0.0, 0.0, 4.217779], [2.9585, 2.9585, 4.217779], [2.9585, 0.0, 2.10889], [0.0, 2.9585, 2.10889], [2.9585, 0.0, 6.326669], [0.0, 2.9585, 6.326669]]}, "structure_after_relaxing_A": {"symbols": ["O", "O", "O", "O", "O", "O", "O", "O", "O", "O", "O", "O", "Zr", "Zr", "Zr", "Zr", "Ba", "Ba", "Ba", "Ba"], "cell": [[5.917, 0.0, 0.0], [0.0, 5.917, 0.0], [0.0, -0.000201, 8.436602]], "positions": [[1.394048, 1.564248, 8.436222], [4.352548, 1.39405, 0.000381], [1.564452, 4.522748, 8.436222], [4.522952, 4.35255, 0.000381], [0.00122, -5e-05, 2.109151], [2.95728, 2.95845, 2.109151], [1.564452, 1.39395, 4.218682], [4.522952, 1.564349, 4.217921], [1.394048, 4.35245, 4.218682], [4.352548, 4.522849, 4.217921], [5.91578, -0.000151, 6.327452], [2.95972, 2.958349, 6.327452], [-0.0, 0.0, -0.0], [2.9585, 2.9585, 0.0], [0.0, -0.000101, 4.218301], [2.9585, 2.958399, 4.218301], [2.958401, -5e-05, 2.109151], [9.9e-05, 2.95845, 2.109151], [2.958599, -0.000151, 6.327452], [-9.9e-05, 2.958349, 6.327452]]}}, {"material": "Sr₀.₅Pb₀.₅ZrO₃", "is_an_ordered_model_of_an_alloy": true, "strains_along_the_cell_vectors_in_the_plane_percent": [1.51, 1.51], "principal_strains_in_the_plane_percent": [1.51, 1.51], "strain_along_the_growth_percent": -1.16, "mean_bonds_A": {"Zr–O": 2.115}, "mean_B_O_B_angles_degrees": {"in the plane": 158.7, "across the plane": 154.9}, "electronic_permittivity_r2scan": 5.01, "share_of_exact_exchange": 0.2, "orbitals_of_the_edges_r2scan": {"valence": {"O 2p": 0.78, "Pb 6s": 0.208, "Pb 6p": 0.008}, "conduction": {"O 2p": 0.024, "Zr 4d": 0.956, "Pb 6p": 0.017}}, "gap_eV": {"r²SCAN": 3.504, "HSE06": 4.273, "dielectric-dependent hybrid": 4.597, "that hybrid with spin–orbit coupling": 4.475}, "structure_before_relaxing_A": {"symbols": ["O", "O", "O", "O", "O", "O", "O", "O", "O", "O", "O", "O", "Zr", "Zr", "Zr", "Zr", "Sr", "Pb", "Sr", "Pb"], "cell": [[5.917, 0.0, 0.0], [0.0, 5.917, 0.0], [0.0, 0.0, 8.169224]], "positions": [[1.331325, 1.627175, -0.204242], [4.289825, 1.331325, 0.204242], [1.627175, 4.585675, -0.204242], [4.585675, 4.289825, 0.204242], [0.295834, 0.0, 2.042306], [2.662666, 2.9585, 2.042306], [1.331325, 1.627175, 4.288854], [4.289825, 1.331325, 3.88037], [1.627175, 4.585675, 4.288854], [4.585675, 4.289825, 3.88037], [-0.295834, 0.0, 6.126918], [3.254334, 2.9585, 6.126918], [0.0, 0.0, 0.0], [2.9585, 2.9585, 0.0], [0.0, 0.0, 4.084612], [2.9585, 2.9585, 4.084612], [2.9585, 0.0, 2.042306], [0.0, 2.9585, 2.042306], [2.9585, 0.0, 6.126918], [0.0, 2.9585, 6.126918]]}, "structure_after_relaxing_A": {"symbols": ["O", "O", "O", "O", "O", "O", "O", "O", "O", "O", "O", "O", "Zr", "Zr", "Zr", "Zr", "Sr", "Pb", "Sr", "Pb"], "cell": [[5.917, 0.0, 0.0], [0.0, 5.917, 0.0], [0.0, 0.0, 8.147344]], "positions": [[1.364947, 1.595127, 7.784426], [4.279715, 1.323478, 0.321463], [1.637285, 4.593522, 7.825881], [4.552053, 4.321873, 0.362918], [0.464814, 0.043755, 2.036836], [2.524297, 3.039055, 2.036836], [1.364947, 1.595127, 4.43659], [4.279715, 1.323478, 3.752209], [1.637285, 4.593522, 4.395135], [4.552053, 4.321873, 3.710754], [5.452186, -0.043755, 6.110508], [3.392703, 2.877945, 6.110508], [-0.0, -0.0, 0.0], [2.9585, 2.9585, 0.0], [-0.0, -0.0, 4.073672], [2.9585, 2.9585, 4.073672], [2.987312, -0.133842, 2.036836], [-0.120169, 2.908135, 2.036836], [2.929688, 0.133842, 6.110508], [0.120169, 3.008865, 6.110508]]}}], "superlattice": {"thicknesses_A": {"BaZrO₃": 23.2, "Sr₀.₅Pb₀.₅ZrO₃": 26.5}, "atoms_held": [1, 3, 6, 8, 11, 14, 17, 20, 23, 26, 29, 31, 34, 36, 39, 42, 45, 48, 51, 53, 56, 59, 63, 66, 70, 73, 76, 79, 82, 85, 89, 92, 95, 98, 102, 105, 108, 111, 115, 118], "structure_before_relaxing_A": {"symbols": ["O", "O", "O", "O", "O", "O", "O", "O", "O", "O", "O", "O", "O", "O", "O", "O", "O", "O", "O", "O", "O", "O", "O", "O", "O", "O", "O", "O", "O", "O", "O", "O", "O", "Zr", "Zr", "Zr", "Zr", "Zr", "Zr", "Zr", "Zr", "Zr", "Zr", "Zr", "Ba", "Ba", "Ba", "Ba", "Ba", "Ba", "Ba", "Ba", "Ba", "Ba", "Ba", "O", "O", "O", "O", "O", "O", "O", "O", "O", "O", "O", "O", "O", "O", "O", "O", "O", "O", "O", "O", "O", "O", "O", "O", "O", "O", "O", "O", "O", "O", "O", "O", "O", "O", "O", "O", "O", "O", "O", "Zr", "Zr", "Zr", "Zr", "Zr", "Zr", "Zr", "Zr", "Zr", "Zr", "Zr", "Zr", "Zr", "Sr", "Sr", "Sr", "Pb", "Pb", "Pb", "Sr", "Sr", "Sr", "Sr", "Pb", "Pb", "Pb"], "cell": [[5.917, 0.0, 0.0], [0.0, 5.917, 0.0], [0.0, -0.000553, 49.679524]], "positions": [[1.394048, 1.563896, 49.679143], [1.394048, 1.564248, 8.436222], [1.394048, 1.564047, 16.872824], [4.352548, 1.393849, 8.436983], [4.352548, 1.393648, 16.873585], [1.564452, 4.522396, 49.679143], [1.564452, 4.522748, 8.436222], [1.564452, 4.522547, 16.872824], [4.522952, 4.352349, 8.436983], [4.522952, 4.352148, 16.873585], [0.00122, 5.91695, 2.109151], [0.00122, 5.916749, 10.545753], [0.00122, 5.916548, 18.982355], [2.95728, 2.95845, 2.109151], [2.95728, 2.958249, 10.545753], [2.95728, 2.958048, 18.982355], [1.564452, 1.39395, 4.218682], [1.564452, 1.393749, 12.655284], [1.564452, 1.393548, 21.091886], [4.522952, 1.564349, 4.217921], [4.522952, 1.564148, 12.654523], [4.522952, 1.563947, 21.091125], [1.394048, 4.35245, 4.218682], [1.394048, 4.352249, 12.655284], [1.394048, 4.352048, 21.091886], [4.352548, 4.522849, 4.217921], [4.352548, 4.522648, 12.654523], [4.352548, 4.522447, 21.091125], [5.91578, 5.916849, 6.327452], [5.91578, 5.916648, 14.764054], [2.95972, 2.958349, 6.327452], [2.95972, 2.958148, 14.764054], [2.95972, 2.957947, 23.200656], [-0.0, 0.0, -0.0], [-0.0, 5.916799, 8.436602], [-0.0, 5.916598, 16.873204], [2.9585, 2.958299, 8.436602], [2.9585, 2.958098, 16.873204], [-0.0, 5.916899, 4.218301], [-0.0, 5.916698, 12.654903], [-0.0, 5.916497, 21.091505], [2.9585, 2.958399, 4.218301], [2.9585, 2.958198, 12.654903], [2.9585, 2.957997, 21.091505], [2.958401, 5.91695, 2.109151], [2.958401, 5.916749, 10.545753], [2.958401, 5.916548, 18.982355], [9.9e-05, 2.95845, 2.109151], [9.9e-05, 2.958249, 10.545753], [9.9e-05, 2.958048, 18.982355], [2.958599, 5.916849, 6.327452], [2.958599, 5.916648, 14.764054], [5.916901, 2.958349, 6.327452], [5.916901, 2.958148, 14.764054], [5.916901, 2.957947, 23.200656], [1.364947, 1.594574, 24.874574], [1.364947, 1.594574, 33.021918], [1.364947, 1.594574, 41.169262], [4.279715, 1.322925, 25.558955], [4.279715, 1.322925, 33.706298], [4.279715, 1.322925, 41.853643], [4.279715, 1.323478, 0.321463], [1.637285, 4.592969, 24.916028], [1.637285, 4.592969, 33.063372], [1.637285, 4.592969, 41.210716], [4.552053, 4.32132, 25.60041], [4.552053, 4.32132, 33.747754], [4.552053, 4.32132, 41.895098], [4.552053, 4.321873, 0.362918], [0.464814, 0.043202, 27.274328], [0.464814, 0.043202, 35.421672], [0.464814, 0.043202, 43.569016], [2.524297, 3.038502, 27.274328], [2.524297, 3.038502, 35.421672], [2.524297, 3.038502, 43.569016], [1.364947, 1.594574, 29.674082], [1.364947, 1.594574, 37.821426], [1.364947, 1.594574, 45.96877], [4.279715, 1.322925, 28.989701], [4.279715, 1.322925, 37.137044], [4.279715, 1.322925, 45.284389], [1.637285, 4.592969, 29.632627], [1.637285, 4.592969, 37.779971], [1.637285, 4.592969, 45.927314], [4.552053, 4.32132, 28.948246], [4.552053, 4.32132, 37.09559], [4.552053, 4.32132, 45.242934], [5.452186, 5.872692, 23.200656], [5.452186, 5.872692, 31.348], [5.452186, 5.872692, 39.495344], [5.452186, 5.872692, 47.642688], [3.392703, 2.877392, 31.348], [3.392703, 2.877392, 39.495344], [3.392703, 2.877392, 47.642688], [-0.0, 5.916447, 25.237492], [-0.0, 5.916447, 33.384836], [-0.0, 5.916447, 41.53218], [2.9585, 2.957947, 25.237492], [2.9585, 2.957947, 33.384836], [2.9585, 2.957947, 41.53218], [2.9585, 2.9585, -0.0], [-0.0, 5.916447, 29.311164], [-0.0, 5.916447, 37.458508], [-0.0, 5.916447, 45.605852], [2.9585, 2.957947, 29.311164], [2.9585, 2.957947, 37.458508], [2.9585, 2.957947, 45.605852], [2.987312, 5.782605, 27.274328], [2.987312, 5.782605, 35.421672], [2.987312, 5.782605, 43.569016], [5.796831, 2.907582, 27.274328], [5.796831, 2.907582, 35.421672], [5.796831, 2.907582, 43.569016], [2.929688, 0.133289, 23.200656], [2.929688, 0.133289, 31.348], [2.929688, 0.133289, 39.495344], [2.929688, 0.133289, 47.642688], [0.120169, 3.008312, 31.348], [0.120169, 3.008312, 39.495344], [0.120169, 3.008312, 47.642688]]}, "structure_after_relaxing_A": {"symbols": ["O", "O", "O", "O", "O", "O", "O", "O", "O", "O", "O", "O", "O", "O", "O", "O", "O", "O", "O", "O", "O", "O", "O", "O", "O", "O", "O", "O", "O", "O", "O", "O", "O", "Zr", "Zr", "Zr", "Zr", "Zr", "Zr", "Zr", "Zr", "Zr", "Zr", "Zr", "Ba", "Ba", "Ba", "Ba", "Ba", "Ba", "Ba", "Ba", "Ba", "Ba", "Ba", "O", "O", "O", "O", "O", "O", "O", "O", "O", "O", "O", "O", "O", "O", "O", "O", "O", "O", "O", "O", "O", "O", "O", "O", "O", "O", "O", "O", "O", "O", "O", "O", "O", "O", "O", "O", "O", "O", "O", "Zr", "Zr", "Zr", "Zr", "Zr", "Zr", "Zr", "Zr", "Zr", "Zr", "Zr", "Zr", "Zr", "Sr", "Sr", "Sr", "Pb", "Pb", "Pb", "Sr", "Sr", "Sr", "Sr", "Pb", "Pb", "Pb"], "cell": [[5.917, 0.0, 0.0], [0.0, 5.917, 0.0], [0.0, -0.000553, 49.679524]], "positions": [[1.625515, 1.311139, 49.504439], [1.394048, 1.564248, 8.436222], [1.400272, 1.560507, 16.820849], [4.352548, 1.393849, 8.436983], [4.368768, 1.412833, 16.909959], [1.39208, 4.326008, 49.485159], [1.564452, 4.522748, 8.436222], [1.556099, 4.5172, 16.829207], [4.522952, 4.352349, 8.436983], [4.508277, 4.370551, 16.92065], [0.182619, 5.906812, 2.114166], [0.00122, 5.916749, 10.545753], [0.123582, 5.924515, 18.980602], [2.774801, 2.943026, 2.117584], [2.95728, 2.958249, 10.545753], [2.832499, 2.940275, 18.978382], [1.494898, 1.463938, 4.317327], [1.564452, 1.393749, 12.655284], [1.593539, 1.372269, 21.27121], [4.454999, 1.496417, 4.145114], [4.522952, 1.564148, 12.654523], [4.544069, 1.574799, 20.941541], [1.462879, 4.423177, 4.304123], [1.394048, 4.352249, 12.655284], [1.426581, 4.378079, 21.210123], [4.425188, 4.452908, 4.147026], [4.352548, 4.522648, 12.654523], [4.360691, 4.524968, 20.951781], [5.864079, 5.915615, 6.329846], [5.91578, 5.916648, 14.764054], [3.01042, 2.961446, 6.330041], [2.95972, 2.958148, 14.764054], [3.217832, 2.94832, 23.157719], [-0.013783, 0.033289, 0.025923], [0.0, 5.916799, 8.436602], [0.011616, 5.921692, 16.871639], [2.9585, 2.958299, 8.436602], [2.948446, 2.959793, 16.872306], [0.013237, 5.922059, 4.226347], [0.0, 5.916698, 12.654903], [-0.003855, 5.922251, 21.085966], [2.945595, 2.959092, 4.220099], [2.9585, 2.958198, 12.654903], [2.979384, 2.958498, 21.087266], [2.967139, 5.922959, 2.136503], [2.958401, 5.916749, 10.545753], [2.964577, 5.921104, 18.98083], [-0.009378, 2.991147, 2.132266], [9.9e-05, 2.958249, 10.545753], [-0.000664, 2.97, 18.959914], [2.963221, 5.916087, 6.330673], [2.958599, 5.916648, 14.764054], [5.912515, 2.95993, 6.329407], [5.916901, 2.958148, 14.764054], [5.933571, 2.982565, 23.142799], [1.418263, 1.529612, 24.987268], [1.364947, 1.594574, 33.021918], [1.38486, 1.552218, 41.184579], [4.281211, 1.281843, 25.42451], [4.279715, 1.322925, 33.706298], [4.263945, 1.306076, 41.820333], [4.505549, 1.518128, 0.199999], [1.647938, 4.570113, 24.927444], [1.637285, 4.592969, 33.063372], [1.582222, 4.53779, 41.180207], [4.58968, 4.279919, 25.483178], [4.552053, 4.32132, 33.747754], [4.509097, 4.351962, 41.880241], [4.36566, 4.494152, 0.255818], [0.416147, -0.220628, 27.282465], [0.464814, 0.043202, 35.421672], [0.444144, -0.196535, 43.569937], [2.579704, 3.095548, 27.268428], [2.524297, 3.038502, 35.421672], [2.558745, 3.002839, 43.571562], [1.383223, 1.542567, 29.620545], [1.364947, 1.594574, 37.821426], [1.616241, 1.312609, 45.898227], [4.231906, 1.267396, 29.028321], [4.279715, 1.322925, 37.137044], [4.415047, 1.41017, 45.349973], [1.575199, 4.522036, 29.670311], [1.637285, 4.592969, 37.779971], [1.438163, 4.35723, 45.942616], [4.533173, 4.313023, 28.975526], [4.552053, 4.32132, 37.09559], [4.426422, 4.421685, 45.259439], [5.592096, 5.884461, 23.164863], [5.449595, 5.768441, 31.347444], [5.452186, 5.872692, 39.495344], [5.519061, 5.679816, 47.642248], [3.3841, 2.888689, 31.347899], [3.392703, 2.877392, 39.495344], [3.333241, 3.087786, 47.649478], [0.031887, 5.939989, 25.217129], [0.0, 5.916447, 33.384836], [-0.018811, 5.969204, 41.510547], [2.951418, 2.930228, 25.230716], [2.9585, 2.957947, 33.384836], [2.956161, 2.972387, 41.531978], [2.984571, 2.936514, 0.007459], [-0.024489, 5.98276, 29.325662], [0.0, 5.916447, 37.458508], [0.018398, 5.985507, 45.60175], [2.967616, 2.954776, 29.316354], [2.9585, 2.957947, 37.458508], [2.94587, 2.915224, 45.60744], [2.983145, 5.792998, 27.223183], [2.987312, 5.782605, 35.421672], [2.992082, 5.877578, 43.589488], [5.881473, 3.223804, 27.277672], [5.796831, 2.907582, 35.421672], [5.826198, 3.251225, 43.601798], [2.977643, 0.013518, 23.14405], [2.921041, 0.1358, 31.334023], [2.929688, 0.133289, 39.495344], [2.945951, -0.099523, 47.677482], [0.127272, 3.159322, 31.337143], [0.120169, 3.008312, 39.495344], [0.023432, 3.260255, 47.661323]]}}, "run_times": ["r²SCAN relaxation of a strained layer in the DFT code, 4 runs (20 atoms): 54 to 68 s each on 16 vCPUs (Intel Xeon).", "r²SCAN bands and permittivity of a strained layer in the DFT code, 2 runs (20 atoms): 77 to 153 s each on 16 vCPUs (AMD EPYC).", "r²SCAN, HSE06, dielectric-dependent hybrid and spin–orbit levels of a strained layer in the DFT code, 2 runs (20 atoms): 116 to 250 s each on 16 vCPUs (AMD EPYC, Intel Xeon).", "r²SCAN relaxation of the superlattice (120 atoms): 538 s on 16 vCPUs (Intel Xeon)."]}